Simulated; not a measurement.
{"formula": "Mn2VO4(OH)", "space_group": "Pnma", "property": "magnetic ground state among collinear orders", "method": {"name": "r²SCAN+U (U = 1.7 eV on Mn and 1 eV on V)", "program": "dft", "known_error": "On oxides and halides with a U in our tests, it told rightly whether a magnet has a net moment or is an antiferromagnet in 158 of 184, missed measured ordered moments by 0.3 μB on average, and gave an order to 10 of 11 that really have none. Its competing phases and elements may have used any of our builds. Put on one zero, their energies agreed within 0.13 meV per atom in nine of ten, but about one magnetic run in fifty ended in another state."}, "notes": ["The moments are spins alone, and a site's is that within a sphere whose radius is about 0.4 of its atom's shortest bond.", "A label such as Mn1 counts that element's sites, in the structure's order.", "In our tests on oxides of divalent Mn or Ni, the gap in r²SCAN with a U was mostly too narrow, by up to 1.8 eV."], "caution": "Some of these results are doubtful; see the notes after them.", "structure": {"cell": {"a": 14.906, "b": 6.094, "c": 9.159}, "sites": [["Mn", "4c", 0.0716, 0.25, 0.0806], ["Mn", "4c", 0.2872, 0.25, 0.1574], ["Mn", "8d", 0.1381, 0.5031, 0.3743], ["V", "4c", 0.0753, 0.25, 0.6861], ["V", "4c", 0.335, 0.25, 0.5257], ["O", "4c", 0.0535, 0.25, 0.3083], ["O", "4c", 0.0994, 0.25, 0.8665], ["O", "4c", 0.253, 0.25, 0.3852], ["O", "4c", 0.2744, 0.25, 0.9259], ["O", "4c", 0.4351, 0.25, 0.4464], ["O", "4c", 0.4615, 0.25, 0.8434], ["O", "8d", 0.1213, 0.0159, 0.609], ["O", "8d", 0.1712, 0.512, 0.1332], ["H", "4c", 0.2124, 0.25, 0.8907], ["H", "4c", 0.4924, 0.25, 0.1564]], "relaxed_in": "r²SCAN+U (U = 1.7 eV on Mn and 1 eV on V)", "starting_structure": "a measured one from the Crystallography Open Database"}, "values": {"magnetic_order": "ferrimagnetic", "kind_of_order_is_decided_in_this_method": true, "net_moment_μB_per_formula_unit": 0.0, "site_moments_μB": {"Mn1": 4.03, "Mn2": -4.2, "Mn3": [4.08, -4.08], "V2": 0.04}, "list_of_orders": [{"order": "the ground state's order (spins opposed in all of the Mn3–Mn3 pairs at 3.03 Å, all of the Mn1–Mn2 pairs at 3.30 Å, none of the Mn1–Mn1 pairs at 4.01 Å and all of the Mn1–Mn2 pairs at 4.84 Å)", "energy_meV_per_magnetic_atom": -10.8}, {"order": "spins opposed in all of the Mn3–Mn3 pairs at 3.03 Å, all of the Mn1–Mn2 pairs at 3.30 Å, all of the Mn1–Mn1 pairs at 4.01 Å and none of the Mn1–Mn2 pairs at 4.84 Å", "energy_meV_per_magnetic_atom": -10.4}, {"order": "spins opposed in all of the Mn3–Mn3 pairs at 3.03 Å, all of the Mn1–Mn2 pairs at 3.30 Å, all of the Mn1–Mn1 pairs at 4.01 Å and all of the Mn1–Mn2 pairs at 4.84 Å", "energy_meV_per_magnetic_atom": -10.4}, {"order": "parallel spins", "energy_meV_per_magnetic_atom": 0}]}, "ground_state": {"method": "r²SCAN+U", "program": "dft", "energy_above_hull_meV_per_atom": 2}, "notes_on_the_results": {"notes": ["By their coarse meshes of k-points, the list's energies can be several meV off.", "Spins are opposed in all of the Mn3–Mn3 pairs at 3.01 Å and in all at 3.08 Å.", "This is the lowest state found from 80 collinear starts. The list's distances and energies, per Mn, are from rougher runs with fewer k-points, on the structure relaxed from parallel spins. With the two compared states relaxed and with the full k-points, this state lies 11.7 meV per Mn below parallel spins. The list leaves out further states, from −10.3 up.", "In its magnetic order, a distortion shifts atoms by up to 0.01 Å, which is averaged out in the structure that is given."]}}